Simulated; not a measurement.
{"formula": "PrTeCl", "space_group": "P4/nmm", "property": "lattice thermal conductivity", "of": {"temperature_K": 300}, "method": {"name": "the phonons' Boltzmann equation with three-phonon, four-phonon and isotope scattering, and wave-like tunnelling between branches, on forces from r²SCAN+rVV10", "program": "Our DFT code, phono3py 4.13 and FourPhonon 1.3, with our own scripts for the force constants", "known_error": "In our test of r²SCAN near 300 K on 44 crystals that are bonded in three dimensions, it lay typically 13% above single crystals' measured values and 50% above polycrystals', and one in ten was off by a factor of 2."}, "notes": ["The crystal is taken as perfectly ordered, and any mixing of its elements on one kind of site, as in a solid solution, would usually lower the conductivity, and greatly if their masses differ widely.", "The conductivity is a mean over directions, for the perfect lattice as it is at 0 K, whether or not that survives to this temperature.", "The force constants were fitted to the forces in 108 randomly displaced supercells, with Born charges found by perturbation theory in our DFT code with r²SCAN.", "The strongest bonds set the cubic forces' share, which says little of a loosely held atom.", "The carriers' medians are weighted by the heat that each mode carries, and that of the free path needn't be the product of the other two. These medians follow whichever modes still carry the heat, so more scattering can raise them.", "Branches are counted from the lowest at each wavevector.", "The phonons' mesh has 2,025 wavevectors, and a listed mode's share of the heat is that of all its equivalent wavevectors together. The modes nearest Γ also stand for the longer waves that the mesh misses, so their shares, and those of the lowest frequencies, depend on the mesh.", "Tunnelling between branches is in the conductivity, and is left out of the shares of the heat and of the medians.", "The 4f levels of Pr, which scatter phonons and hold heat in a real crystal, are left out.", "Wavevectors q are in the reciprocal axes of the conventional cell.", "Our tests of these vibrations against measurement had no crystal with a partly filled 4f shell in the core.", "The values leave out spin–orbit coupling.", "The remaining notes are on the crystal's structure and ground state.", "Pr is calculated as trivalent, with its 4f electrons held in the core, so their moment and levels are left out. Its PAW file is pslibrary's, regenerated with an added f projector that was set by agreement with VASP.", "With spin–orbit coupling a gap in r²SCAN+rVV10 is usually too narrow, so it needn't be nearer the real one than the gap without.", "The ground state's values with spin–orbit coupling are our DFT code's without it, plus the changes that VASP finds in r²SCAN, since our DFT code can't add it with our PAW files that hold 4f electrons in the core."], "caution": "The crystal's structure or ground state is in some doubt; see the notes after the results.", "values": {"conductivity_W_per_m_K": 4.6, "conductivity_by_axis_W_per_m_K": {"a": 5.0, "b": 5.0, "c": 3.8}, "isotopically_pure_conductivity_W_per_m_K": 4.7, "conductivity_in_100_nm_grains_W_per_m_K": 3.6, "conductivity_by_axis_within_one_100_nm_grain_W_per_m_K": {"a": 4.0, "b": 4.0, "c": 2.7}, "frequency_below_which_heat_is_carried_in_100_nm_grains_cm-1": {"50%": 79, "90%": 193}, "percent_of_heat_by_the_lowest_three_branches_in_100_nm_grains": 44, "lattice_thermal_diffusivity_mm2_per_s": 3.2, "isochoric_heat_capacity_MJ_per_m3_K": 1.44, "heat_carriers": {"median_free_path_nm": 14, "median_speed_km_per_s": 2.2, "median_lifetime_ps": 7.4, "percent_of_heat_capacity_that_carries_half_the_heat": 5.3}, "frequency_below_which_heat_is_carried_cm-1": {"50%": 68, "90%": 182}, "percent_of_heat_by_frequency_cm-1": {"0 to 25": 15, "25 to 50": 20, "50 to 75": 20, "75 to 100": 15, "100 to 125": 8, "125 to 150": 5, "150 to 175": 5, "175 to 200": 5, "200 to 225": 4, "over 225": 3}, "percent_of_heat_by_branch": {"1": 20, "2": 14, "3": 19, "4": 6, "5": 9, "6": 2, "7 to 18": 30}, "modes_that_carry_the_most_heat": [{"branch": 3, "at": "q = (1/15, 0, 0)", "equivalent_wavevectors": 4, "frequency_cm-1": 20, "speed_km_per_s": 4.0, "lifetime_ps": 76, "percent_of_heat": 2.6}, {"branch": 3, "at": "q = (0, 0, 1/9)", "equivalent_wavevectors": 2, "frequency_cm-1": 20, "speed_km_per_s": 4.4, "lifetime_ps": 120, "percent_of_heat": 2.1}, {"branch": 3, "at": "q = (1/15, 0, 1/9)", "equivalent_wavevectors": 8, "frequency_cm-1": 28, "speed_km_per_s": 4.1, "lifetime_ps": 36, "percent_of_heat": 2.1}, {"branch": 1, "at": "q = (1/15, 0, 1/9)", "equivalent_wavevectors": 8, "frequency_cm-1": 15, "speed_km_per_s": 2.3, "lifetime_ps": 90, "percent_of_heat": 1.6}, {"branch": 1, "at": "q = (1/15, 0, 0)", "equivalent_wavevectors": 4, "frequency_cm-1": 11, "speed_km_per_s": 2.2, "lifetime_ps": 94, "percent_of_heat": 1.0}, {"branch": 1, "at": "q = (1/15, 1/15, 0)", "equivalent_wavevectors": 4, "frequency_cm-1": 14, "speed_km_per_s": 1.9, "lifetime_ps": 140, "percent_of_heat": 0.9}, {"branch": 3, "at": "q = (1/15, 0, 2/9)", "equivalent_wavevectors": 8, "frequency_cm-1": 44, "speed_km_per_s": 4.1, "lifetime_ps": 18, "percent_of_heat": 0.9}, {"branch": 3, "at": "q = (1/15, 1/15, 1/9)", "equivalent_wavevectors": 8, "frequency_cm-1": 36, "speed_km_per_s": 4.1, "lifetime_ps": 15, "percent_of_heat": 0.8}], "heat_capacity_weighted_anharmonic_linewidth_percent_of_frequency": 1.6, "cubic_forces_at_classical_thermal_displacements_percent_of_harmonic": 16, "four_phonon_percent_of_heat_carrying_phonons_scattering": 8, "tunnelling_percent_of_conductivity": 3}, "structure": {"origin_choice": 2, "cell": {"a": 4.484, "c": 8.239}, "sites": [["Pr", "2c", 0.25, 0.25, 0.2397], ["Te", "2c", 0.25, 0.25, 0.6363], ["Cl", "2a", 0.75, 0.25, 0]], "relaxed_in": "r²SCAN+rVV10", "starting_structure": "a calculated one from the Materials Project"}, "ground_state": {"method": "r²SCAN+rVV10", "program": "our DFT code", "energy_above_hull_meV_per_atom": 0, "magnetic_order_without_4f_moments": "none"}, "notes_on_the_results": {"notes": ["The conductivity would be 9% higher without four-phonon scattering, and 2% lower in the relaxation-time approximation.", "Our own correction for the longest sound waves, which phono3py's mesh samples poorly, gives 6% of the conductivity.", "The grains' walls are taken to scatter every phonon. The conductivity in grains includes 0.13 W/(m K) of tunnelling, which was calculated again with the walls' scattering added to the modes' widths. The values by axis within one grain include tunnelling.", "By the fitted force constants, the lowest optical mode at Γ is 66 cm⁻¹, moving the atoms mostly perpendicular to c, with 66% of its kinetic energy on Pr and 34% on Te; and the lowest mode of the waves that double the cell, at Z, is 41 cm⁻¹, moving the atoms mostly perpendicular to c, with 61% of its kinetic energy on Te and 39% on Pr. A mode can be low because its atoms are heavy, so these shares needn't show which atom is held most loosely.", "A separate calculation of its harmonic spectrum, by frozen waves, found no imaginary mode at its own wavevectors.", "The remaining notes are on the crystal's structure and ground state.", "The ground state's band edges weren't searched for again with spin–orbit coupling, so its gap with that may be too wide.", "At its size, the gap in r²SCAN+rVV10 is typically 20 to 40% too narrow, by our tests, and can be under half the real one."]}, "run_times": {"this_property": ["Drawing of randomly displaced supercells: 1 s on 4 vCPUs (Intel Xeon).", "Our DFT code, r²SCAN+rVV10 single point, 70 runs: from 7 s (24 atoms, 12 k-points) to 23 s (30 atoms, 3×3×3 k-mesh) on 16 vCPUs, summing to 12 min.", "Our DFT code, r²SCAN+rVV10 single point, 42 runs: from 12 s (18 atoms, 12 k-points) to 23 s (24 atoms, 2×2×2 k-mesh) on 4 vCPUs (AMD EPYC), summing to 12 min.", "Our DFT code, r²SCAN DFPT permittivity and Born charges with their ground state (6 atoms, 216 k-points, 288-point k-mesh for the field's response in a reduced basis, 1,440-point k-mesh for the sum of the electric susceptibility): 99 s on 16 vCPUs (AMD EPYC).", "phono3py and FourPhonon, phonon Boltzmann transport with three-phonon scattering and randomly sampled four-phonon processes, after a fit of force constants to given forces (6 atoms, 2,025 three-phonon q-points): 18 min on 16 vCPUs (AMD EPYC).", "Together these used 9.4 vCPU-hours."]}}